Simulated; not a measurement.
{"formula": "ScZr3Zn8", "space_group": "P3m1", "property": "relaxed structure and formation energy", "method": {"name": "r²SCAN", "program": "dft", "known_error": "On alloys and other crystals with few anions or none in our tests, it missed measured formation enthalpies by 0.05 eV per atom and volumes by 1.5% on average. Its competing phases and elements may have used any of our builds. Put on one zero, their energies agreed within 0.13 meV per atom in nine of ten, but about one magnetic run in fifty ended in another state."}, "notes": ["A learned potential took the relaxation's first steps, and DFT finished it. No distortion of lower symmetry was looked for, except any that an order of spins or orbitals brings, so the crystal may be unstable against one.", "The hull is built from a list of measured and predicted phases of these elements, in the same method. Most of those were relaxed by a learned potential and then loosely by DFT, which in a few left the potential's cell as it was.", "In our tests the cohesive energies of 22 transition metals missed by 0.4 eV per atom on average, and a compound carries its elements' errors in proportion.", "The states at the Fermi level are averaged over about 0.1 eV.", "A label such as Zr1 counts that element's sites, in the structure's order.", "The formation energy is relative to hcp Sc (ferromagnetic in r²SCAN, unlike the real metal; the moments lower that metal by about 40 meV per Sc atom), ω-Zr (lower in r²SCAN than its usual form) and hcp Zn.", "Our list of phases has no other structure of this formula, so none was compared.", "r²SCAN can give a metal moments that are too large, or that the real one lacks, and can choose the wrong order."], "values": {"formation_energy_eV_per_atom": -0.357, "energy_above_hull_meV_per_atom": 25, "cohesive_energy_eV_per_atom": 3.1, "band_gap_eV": 0.0, "states_at_fermi_level_per_eV_per_atom": 0.53, "unenhanced_sommerfeld_coefficient_mJ_per_K2_per_mol_of_atoms": 1.24, "density_g_per_cm3": 7.02, "volume_Å3_per_atom": 16.6, "magnetic_order": "ferromagnetic", "kind_of_order_is_decided_in_this_method": true, "net_moment_μB_per_formula_unit": 4.58, "dimensions_of_bonding": 3, "is_polar": true, "nearest_neighbours_Å": {"Zn–Zn": 2.55, "Zr–Zn": 3.0, "Sc–Zn": 3.03}, "neighbours": {"Sc": "12 Zn (6 at 3.03, 3 at 3.04 and 3 at 3.07 Å) and 4 Zr (1 at 3.13 and 3 at 3.23 Å)", "Zr1": "12 Zn (3 at 3.00, 3 at 3.06 and 6 at 3.07 Å), 1 Sc at 3.13 Å and 3 Zr at 3.20 Å", "Zr2": "12 Zn (3 at 3.03, 6 at 3.05 and 3 at 3.07 Å) and 4 Zr (1 at 3.08 and 3 at 3.20 Å)", "Zr3": "12 Zn (6 at 3.03, 3 at 3.05 and 3 at 3.07 Å), 1 Zr at 3.08 Å and 3 Sc at 3.23 Å", "Zn1": "6 Zn (3 at 2.60 and 3 at 2.62 Å) and 6 Zr (3 at 3.06 and 3 at 3.07 Å) [icosahedron]", "Zn2": "6 Zn (3 at 2.60 and 3 at 2.61 Å), 3 Sc at 3.07 Å and 3 Zr at 3.07 Å [icosahedron]", "Zn3": "6 Zn at 2.55 to 2.68 Å, 4 Zr (1 at 3.03, 1 at 3.05 and 2 at 3.07 Å) and 2 Sc at 3.03 Å [icosahedron]", "Zn4": "6 Zn at 2.56 to 2.68 Å, 5 Zr (1 at 3.00, 2 at 3.03 and 2 at 3.05 Å) and 1 Sc at 3.04 Å [icosahedron]"}, "lowest_mixture_of_other_formulas": [{"formula": "ZrZn2", "space_group": "Fd-3m", "share_of_atoms": 0.75, "formation_energy_eV_per_atom": -0.374, "structure_is_from": "the Materials Project"}, {"formula": "ScZn2", "space_group": "P6/mmm", "share_of_atoms": 0.25, "formation_energy_eV_per_atom": -0.407, "structure_is_by_analogy": true}], "energy_above_that_mixture_meV_per_atom": 25}, "structure": {"cell": {"a": 5.233, "c": 8.4}, "sites": [["Sc", "1a", 0, 0, 0], ["Zr", "1a", 0, 0, 0.373], ["Zr", "1b", "1/3", "2/3", 0.4976], ["Zr", "1b", "1/3", "2/3", 0.8649], ["Zn", "1c", "2/3", "1/3", 0.4317], ["Zn", "1c", "2/3", "1/3", 0.9325], ["Zn", "3d", 0.4959, 0.5041, 0.1824], ["Zn", "3d", 0.8371, 0.1629, 0.684]], "relaxed_in": "r²SCAN", "before_relaxation": {"source": "a calculated one from the Alexandria database", "space_group": "P3m1", "cell": {"a": 5.277, "c": 8.434}, "sites": [["Sc", "1a", 0, 0, 0], ["Zr", "1a", 0, 0, 0.374], ["Zr", "1b", "1/3", "2/3", 0.5033], ["Zr", "1b", "1/3", "2/3", 0.8678], ["Zn", "1c", "2/3", "1/3", 0.4346], ["Zn", "1c", "2/3", "1/3", 0.9346], ["Zn", "3d", 0.4947, 0.5053, 0.1864], ["Zn", "3d", 0.8379, 0.1621, 0.6855]]}}, "run_times": {"relaxation_and_ground_state": ["The learned potential PET-MAD, first guess at the structure, which DFT may not use (12 atoms): 11 s on 4 vCPUs (Intel Xeon).", "r²SCAN single point, 10 runs (12 atoms): from 14 s (240 k-points, light settings) to 43 s (240 k-points, spin-polarised, light settings) on 4 vCPUs, summing to 5.2 min.", "r²SCAN single point, 28 runs (spin-polarised): from 15 s to 3.7 min (both of those: 24 atoms, 144 k-points, light settings) on 16 vCPUs, summing to 21 min.", "r²SCAN relaxation, 3 runs (spin-polarised): from 28 s (12 atoms, 240 k-points, 5 steps) to 36 s (24 atoms, 144 k-points, 4 steps) on 16 vCPUs, summing to 98 s.", "r²SCAN single point with band energies (12 atoms, 450 k-points, bands at 173 k-points, spin-polarised): 46 s on 16 vCPUs (Intel Xeon).", "Together these used 6.7 vCPU-hours."]}}